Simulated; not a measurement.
{"formula": "Tl2MnSnTe4", "space_group": "I-42m", "property": "electronic permittivity and Born charges", "method": {"name": "HSE06 perturbation theory, with the ions held, on the structure from r²SCAN+rVV10, in its magnetic order", "program": "dft", "known_error": "In our tests of HSE06 on 15 magnetic insulators, beside four in which it gave no value or didn't finish, the electronic permittivity was typically 6% from the measured one, and no crystal's mean error was much over 10%, except in two compounds of Eu, whose values were 20 and 51% too high."}, "notes": ["The indices and the reflectance, at normal incidence, hold well below the gap and above the vibrations, and the polarisability is by Clausius and Mossotti's relation. A single permittivity is a mean over directions, and the single index and the reflectance follow from the mean electronic permittivity. The principal indices are listed lowest first, and the birefringence is their spread.", "Tensors have x along a and y in the plane of a and b, and a Born tensor is that of the atom at its site's listed position, with a row for each direction of the field.", "The structure's stability wasn't tested in HSE06.", "The values leave out spin–orbit coupling.", "The remaining notes are on the crystal's structure and ground state.", "Without a U, the gap in r²SCAN+rVV10 of a compound with moments on an open d shell can be several times too narrow.", "With spin–orbit coupling a gap in r²SCAN+rVV10 is usually too narrow, so it needn't be nearer the real one than the gap without.", "r²SCAN+rVV10 can choose the wrong magnetic order, or give one to a crystal that really has none."], "caution": "Some of these results are doubtful; see the notes after them.", "structure": {"cell": {"a": 8.52, "c": 7.067}, "sites": [["Tl", "4c", 0, 0.5, 0], ["Mn", "2a", 0, 0, 0], ["Sn", "2b", 0, 0, 0.5], ["Te", "8i", 0.1774, 0.1774, 0.2491]], "relaxed_in": "r²SCAN+rVV10", "starting_structure": "a measured one from the Crystallography Open Database"}, "values": {"electronic_permittivity": 10.9, "refractive_index": 3.3, "principal_refractive_indices": [3.266, 3.266, 3.38], "birefringence": 0.114, "reflectance_below_the_gap": 0.287, "electronic_polarisability_Å3_per_formula_unit": 47.0, "electronic_permittivity_tensor": [[10.7, 0, 0], [0, 10.7, 0], [0, 0, 11.4]], "born_charges_e": [{"site": "Tl", "mean": 2.49, "tensor": [[2.62, 0, 0], [0, 2.77, 0], [0, 0, 2.07]]}, {"site": "Mn", "mean": 2.12, "tensor": [[1.58, 0, 0], [0, 1.58, 0], [0, 0, 3.19]]}, {"site": "Sn", "mean": 2.84, "tensor": [[2.62, 0, 0], [0, 2.62, 0], [0, 0, 3.29]]}, {"site": "Te", "mean": -2.48, "tensor": [[-2.4, 0.09, -0.15], [0.09, -2.4, -0.15], [-0.19, -0.19, -2.65]]}]}, "ground_state": {"method": "r²SCAN+rVV10", "program": "dft", "energy_above_hull_meV_per_atom": 0, "magnetic_order": "antiferromagnetic"}, "notes_on_the_results": {"notes": ["Those differ slightly, which adds to the error of any difference between the runs, and can by itself fail a check.", "The field's first k-mesh was too coarse, so HSE06's response is from a finer one.", "Where the gap without exact exchange is narrow or closed, as it is here, HSE06's electronic permittivity can be far off."]}, "run_times": {"this_property": ["HSE06 single point (16 atoms, 3×3×3 k-mesh, spin-polarised): 55 s on 16 vCPUs (AMD EPYC).", "HSE06 DFPT permittivity and Born charges with their ground state (16 atoms, 3×3×3 k-mesh, spin-polarised): 31 min on 32 vCPUs (AMD EPYC).", "PBEsol+U single point, 4 runs (16 atoms, spin-polarised): from 15 s (3×3×3 k-mesh, light settings) to 34 s (72 k-points) on 4 vCPUs, summing to 87 s.", "PBEsol+U search for the lowest filling of the orbitals (16 atoms, 8 k-points, spin-polarised, light settings): 15 s on 4 vCPUs (Intel Xeon 6975P-C).", "PBEsol+U single point with band energies, 2 runs (16 atoms, 72 k-points, spin-polarised): 61 s (bands at 16 k-points) and 3.1 min (bands at 55 k-points) on 4 vCPUs (Intel Xeon).", "HSE06 DFPT permittivity and Born charges with their ground state (16 atoms, 64 k-points, further k-points of its own for the field's response, spin-polarised): 3.4 h on 32 vCPUs (Intel Xeon).", "Together these used 126 vCPU-hours."]}}